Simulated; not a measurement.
{"subject": "Diffusion of one Cu adatom on Ta(110) under 1.5% of biaxial compression", "series": ["Adatoms on Ta(110) under 1.5% of biaxial compression, in which the adatom changes", "Cu adatoms on Ta(110), under strain, in which the biaxial strain changes"], "substrate": "The cell has Ta₆₄ and one adatom, in 11.24 × 11.24 Å at 109°, and is 22.5 Å high. It was cut from the bcc crystal (a = 3.294 Å in r²SCAN+rVV10), with close-packed rows along x, and its lowest 32 atoms are held. The clean slab was relaxed in each semilocal method, also from one random shake, which found nothing lower by over 0.02 eV. No other reconstruction was tried, whatever the real face does.", "method": {"r²SCAN+rVV10": "Plane-wave PAW in the DFT code, with a cutoff of 450 eV (the middle of a smooth one), 3 × 3 k-points centred on Γ, Gaussian smearing of 0.15 eV extrapolated to zero, and a dipole correction. Sites and saddles were run without spin, unless a test of each found a lower magnetic state. Each site and saddle is converged to 0.03 eV/Å on DFT's own forces, and each saddle's DFT curvature along its path is negative or nearly zero, unless a doubt says otherwise. Forces had an SCF tolerance of 1e-6 eV an atom, which is looser than the default. Each energy had the default, and the program's search for lower electronic states.", "PBEsol": "Converged in the same way at its own lattice constant (-0.4%), with a cutoff of 420 eV. Its points began at r²SCAN+rVV10's, and it had no search of its own for other sites or paths.", "RPBE": "Converged in the same way at its own lattice constant (+1.4%), with a cutoff of 420 eV. Its points began at r²SCAN+rVV10's, and it had no search of its own for other sites or paths.", "search": "The learned potential PET-MAD-S v1.6.0 and then PET-OMAD-S v1.0.0, corrected to this case's 11 r²SCAN+rVV10 points, proposed the structures. From 6 unlike places it found 1 site and traced 2 paths between sites, and 2 exchanges with one surface atom, of which DFT followed the lowest if it came within about 0.6 eV of the hops. Every energy here is DFT's, but which sites a saddle joins, and the stability of each point in other directions, rest on that corrected potential. An exchange that DFT didn't follow can still end far below the adatom's lowest site.", "left_out": "The energies have no zero-point or thermal part, and no spin–orbit coupling. The cell is neutral, and the surface has no defects but those named."}, "known_errors": ["No measurement on a strained, capped, alloyed or partly covered metal was compared. Against 87 measured barriers on flat faces, mostly of metals, r²SCAN+rVV10's median error is 26% (0.08 eV), more often too high than too low, which misses our mark of 20%. Between cases that share an adatom or a substrate and differ by over 0.1 eV, it has the right order in 169 of 186 pairs, with a mean error of 47% of the mean difference. The measurements have errors too, and those of different laboratories sometimes differ severalfold. On the 67 that all three have, the median errors are 25% in r²SCAN+rVV10, 26% in PBEsol and 19% in RPBE.", "Against 26 measured adsorption energies of metal atoms, nearly all on metals, r²SCAN+rVV10's median error is 26% (0.53 eV; always guessing the measured median gives 15%), and it binds too strongly in 21. That misses our mark of 10%.", "A harder search from other starts, begun on another potential, was made for 24 random cases of this sort. It changed none of 31 barriers by over 0.03 eV, and 2 more had a value in only one of the searches. Rearranged structures are only met by chance, and it met one over 0.1 eV below the usual search's lowest in 1 of those cases. In one its lowest site was 1.6 eV (20%) higher.", "In 15 random cases on flat metals, two more layers with a finer k-mesh and more vacuum changed barriers by a mean of 0.01 eV (2% of their mean size) and at most 0.03 eV, and adsorption energies by a mean of 0.04 eV (1% or less of their mean size) and at most 0.14 eV. In 1 case the larger cell gave no barrier. In one more the two cells' lowest sites were unlike structures, 2.8 eV apart.", "In 11 random cases on flat metals, a wider cell changed barriers by a mean of 0.01 eV (3% of their mean size) and at most 0.07 eV, and adsorption energies by a mean of 0.04 eV (1% of their mean size) and at most 0.11 eV. In one more the two cells' lowest sites were unlike structures, 1.1 eV apart."], "meanings": "An adsorption energy is from the clean slab and the free atom, and is negative where the atom binds. A barrier for hopping is the highest saddle on the lowest route that was found from the adatom's lowest site to a copy of it, less that site's energy. A structure counts as rearranged, and not as a site, if an atom of the slab has left its place, or if the adatom lies over 2 Å below where it would touch the slab from above (by covalent radii).", "energies_eV": {"barrier for hopping, in the easiest direction": {"r²SCAN+rVV10": 0.302, "PBEsol": 0.324, "RPBE": 0.275}, "adsorption energy": {"r²SCAN+rVV10": -4.125, "PBEsol": -4.004, "RPBE": -3.285}}, "agreement_between_methods": ["The barrier for hopping spans 0.049 eV among these 3 methods, or 16% of their mean size.", "The adsorption energy spans 0.840 eV among these 3 methods, or 22% of their mean size.", "They agree on the sign of each energy that more than one of them gives."], "rates_per_second": {"about": "At 25, 100, 250 and 400 °C, for crossing one copy of that saddle from the site that its barrier counts from, by transition-state theory with no tunnelling or recrossing. Every method takes r²SCAN+rVV10's prefactors, which treat the adatom alone, on a held slab, as a quantum harmonic oscillator. The prefactors haven't been checked against measurements, and an error of 0.1 eV in a barrier changes a rate 49-fold at 25 °C and 5.6-fold at 400 °C.", "hopping, in the easiest direction": {"prefactor": "1.3e12, 1.3e12, 1.3e12, 1.3e12 (from vibrations of 1.2, 3.5 and 5.4 THz at the site, and 3.3 and 5.6 THz across the saddle)", "r²SCAN+rVV10": "1.0e7, 1.1e8, 1.6e9, 7.0e9", "PBEsol": "4.2e6, 5.3e7, 9.6e8, 4.8e9", "RPBE": "2.9e7, 2.5e8, 2.8e9, 1.1e10", "fastest_over_slowest": "6.7, 4.6, 3, 2.3"}}, "routes_in_r²SCAN+rVV10": {"barrier for hopping, in the easiest direction": "Routes of this height span the whole plane. On the corrected potential one of them has 1 move, of 2.8 Å, and advances by (-2.8, 0.0) Å."}, "sites_and_saddles_in_r²SCAN+rVV10": {"lowest site": {"place": "a long bridge (the lattice's own site)", "nearest_neighbours_A": "2 Ta at 2.56, 1 Ta at 2.91, 1 Ta at 2.92", "height_over_the_clean_slab's_outermost_atom_A": 1.91, "most_displaced_atom_of_the_slab": "Ta, by 0.08 Å", "adatom's_Bader_charge_e": -0.44, "adatom's_Hirshfeld_moment_muB": 0.0, "change_in_the_work_function_eV": -0.23, "atoms_around_the_adatom_A": "Cu 0.00 0.00 0.00; Ta 0.99 1.39 -1.91; Ta -0.98 -1.39 -1.91; Ta -1.83 1.29 -1.86; Ta 1.83 -1.29 -1.86; Ta 0.00 0.00 -4.18"}, "saddle of the hop": {"energy_over_the_lowest_site_eV": 0.302, "place": "a short bridge", "nearest_neighbours_A": "2 Ta at 2.51", "height_over_the_clean_slab's_outermost_atom_A": 1.99, "most_displaced_atom_of_the_slab": "Ta, by 0.10 Å", "adatom's_Bader_charge_e": -0.41, "adatom's_Hirshfeld_moment_muB": 0.0, "change_in_the_work_function_eV": -0.26, "adatom's_rough_share_of_the_motion_along_the_path": 0.97, "atoms_around_the_adatom_A": "Cu 0.00 0.00 0.00; Ta 0.49 -1.39 -2.04; Ta -0.49 1.39 -2.04; Ta 2.30 1.29 -1.91; Ta -2.30 -1.29 -1.91; Ta -3.31 1.33 -1.97; Ta 3.31 -1.33 -1.97"}}, "clean_surface": {"work_function_eV": {"r²SCAN+rVV10": 5.06, "PBEsol": 4.91, "RPBE": 4.71}, "top_layer's_d_band_centre_from_the_Fermi_level_eV": {"r²SCAN+rVV10": {"Ta": 1.24}}}, "free_atom": {"moment_muB": {"r²SCAN+rVV10": 1.0, "PBEsol": 1.0, "RPBE": 1.0}}, "run_times": ["r²SCAN+rVV10 relaxation of a bulk metal in the DFT code (1 atoms): 12 s on 8 vCPUs (AMD EPYC).", "r²SCAN+rVV10 relaxation of a clean slab (64 atoms): 818 s on 16 vCPUs (AMD EPYC).", "search for sites and paths on the learned potential PET-MAD-S v1.6.0 (65 atoms): 114 s on 8 vCPUs (AMD EPYC).", "r²SCAN+rVV10 single points that steer the search in the DFT code, 3 runs (65 atoms): 111 to 562 s each on 16 vCPUs (Intel Xeon).", "search for sites and paths on the learned potential PET-OMAD-S v1.0.0, corrected to the DFT points so far, 3 runs (65 atoms): 121 to 266 s each on 8 vCPUs (AMD EPYC, Intel Xeon).", "r²SCAN+rVV10 points that settle a minimum, and its search for lower states, in the DFT code (65 atoms): 5,241 s on 16 vCPUs (Intel Xeon).", "r²SCAN+rVV10 points that settle a saddle, and its search for lower states, in the DFT code (65 atoms): 2,766 s on 16 vCPUs (Intel Xeon).", "r²SCAN+rVV10 single point of a clean slab, with the search for lower states, in the DFT code (64 atoms): 825 s on 16 vCPUs (AMD EPYC).", "r²SCAN+rVV10 states of a free atom in the DFT code (1 atoms): 31 s on 8 vCPUs (AMD EPYC).", "r²SCAN+rVV10 single points for the adatom's vibrations in the DFT code, 2 runs (65 atoms): 624 to 1,362 s each on 16 vCPUs (Intel Xeon).", "PBEsol relaxation of a bulk metal in the DFT code (1 atoms): 8 s on 8 vCPUs (AMD EPYC).", "PBEsol relaxation of a clean slab, 2 runs (64 atoms): 75 to 944 s each on 16 vCPUs (AMD EPYC, AMD EPYC 9755).", "PBEsol single point of a clean slab, with the search for lower states, in the DFT code (64 atoms): 721 s on 16 vCPUs (Intel Xeon).", "PBEsol states of a free atom in the DFT code (1 atoms): 11 s on 8 vCPUs (AMD EPYC).", "PBEsol points that settle a minimum, and its search for lower states, in the DFT code (65 atoms): 1,164 s on 16 vCPUs (Intel Xeon).", "PBEsol points that settle a saddle, and its search for lower states, in the DFT code (65 atoms): 464 s on 16 vCPUs (AMD EPYC).", "RPBE relaxation of a bulk metal in the DFT code (1 atoms): 9 s on 8 vCPUs (AMD EPYC).", "RPBE relaxation of a clean slab, 2 runs (64 atoms): 109 to 583 s each on 16 vCPUs (AMD EPYC, Intel Xeon).", "RPBE single point of a clean slab, with the search for lower states, in the DFT code (64 atoms): 486 s on 16 vCPUs (AMD EPYC).", "RPBE states of a free atom in the DFT code (1 atoms): 11 s on 8 vCPUs (AMD EPYC).", "RPBE points that settle a minimum, and its search for lower states, in the DFT code (65 atoms): 857 s on 16 vCPUs (Intel Xeon).", "RPBE points that settle a saddle, and its search for lower states, in the DFT code (65 atoms): 1,045 s on 16 vCPUs (Intel Xeon)."]}